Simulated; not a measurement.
{"formula": "Ba3Cu2Al7", "space_group": "R-3m", "property": "optical response and colour of a metal", "method": {"name": "r²SCAN", "program": "dft", "known_error": "In our tests on 21 metals, its reflectance near 633 nm missed the measured one by 4 percentage points in the median, but by 19 to 28 in copper, TiN and AuAl₂, and in an earlier test by 38 in VN."}, "notes": ["The spectrum is that of independent particles, without local fields or spin–orbit coupling. The free electrons' damping isn't calculated, but taken as 0.1 eV. The transitions between bands are smeared by 0.1 eV, and their lifetimes, which would smooth peaks and dips, are left out.", "A reflectance is a flat surface's at normal incidence, and the colour is that of its mirror reflection in daylight. They and ε are means over polarisations. The film is free-standing and has that mean ε, and the sunlight is AM1.5G. The sphere is far smaller than the wavelength, and a value for a range is a mean over photon energy. The dip is the lowest clear local minimum from 390 to 750 nm, and its place is only rough.", "The lowest plasmon is taken as the first energy at which ε₁ rises through zero with an ε₂ under 2, or under 5 if that zero is sharp. The strongest peak of energy loss can lie far higher. Over 8 eV ε₁ often grazes zero, so the plasmon can be many eV wide, and another zero could have counted. Its energy hasn't been tested against measurement."], "values": {"unscreened_plasma_energy_of_free_electrons_eV": 4.23, "least_unscreened_plasma_energy_over_polarisations_eV": 4.15, "polarisation_of_plasmon_and_onset": "none, as they are those of the mean ε", "lowest_plasmon_eV": 11.58, "interband_onset_eV": null, "reflectance_percent": {"450 nm": 56, "550 nm": 61, "633 nm": 61, "650 nm": 61}, "permittivity_at_633_nm": {"ε1": -6.4, "ε2": 21}, "dip_in_reflectance": {"wavelength_nm": 430, "reflectance_percent": 54}, "interband_ε2": {"0.5 eV": 78, "0.75 eV": 46, "1 eV": 39, "1.25 eV": 28, "1.5 eV": 25, "2 eV": 20, "3 eV": 13, "5 eV": 4.9}, "plasmonic_quality_−ε1/ε2_at_633_nm": 0.31, "colour_CIELAB": {"L*": 82, "a*": -1, "b*": 4, "C*": 4}, "sunlight_absorbed_by_an_opaque_piece_percent": 36, "daylight_through_a_10_nm_film_percent": 23, "width_of_hyperbolic_range_eV": 0.0, "absorption_of_a_small_sphere_in_water_um2_per_um3": {"400 to 700 nm": 16, "700 to 1350 nm": 4.9}, "mean_interband_ε2_from_800_to_2500_nm": 40}, "structure": {"cell": {"a": 5.932, "c": 26.628}, "sites": [["Ba", "3a", 0, 0, 0], ["Ba", "6c", 0, 0, 0.1437], ["Cu", "6c", 0, 0, 0.3349], ["Al", "3b", 0, 0, 0.5], ["Al", "18h", 0.1662, 0.8338, 0.2609]], "relaxed_in": "r²SCAN", "starting_structure": "a calculated one from the Open Quantum Materials Database"}, "ground_state": {"method": "r²SCAN", "program": "dft", "energy_above_hull_meV_per_atom": 89, "magnetic_order": "none"}, "notes_on_the_results": {"notes": ["The free electrons' plasma energy is 4.23 eV (4.2 across c and 4.4 along c). With the transitions between bands, the lowest plasmon lies at 11.58 eV, where the mean ε₁ rises through zero and ε₂, with the free electrons' part, is 0.45.", "The mean ε₂ of the transitions between bands is already over 1 at 0.3 eV, the lowest energy that is looked at, so no onset is given. A clear window, in which it stays under 1 just above the plasmon, is looked for only where the plasmon lies under 5 eV.", "At 633 nm, depending on the polarisation, it reflects 59% across c and 64% along c, a contrast of 5 points.", "The absorption of a small sphere of it in water has no strong, clear peak between 0.5 and 5 eV, but rises to 103 μm² per μm³ by 5 eV. The sphere's plasmon needs ε₁ near −3.5 and a small ε₂.", "From 0.72 eV to 0.82 eV, ε₁ is negative for one polarisation and positive for another. But to count as hyperbolic it has to be larger in size than ε₂ in both, and no such range is 0.05 eV wide. Within that stretch it comes nearest at 0.76 eV, where ε is −32 + 45i across c and 6.0 + 60i along c."]}, "run_times": {"this_property": ["r²SCAN single point with independent-particle optics (12 atoms, 256 k-points, 139 bands, k·p interpolation between the k-points): 3.5 min on 4 vCPUs (Intel Xeon)."]}}